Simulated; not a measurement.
{"material": "amorphous SiO₂/largely crystalline HfO₂ with an oxide layer of 75% V and 25% La", "family": "dipole layers between amorphous silica and largely crystalline hafnia", "design": {"dopant": "La", "codopant": "V", "share": 75}, "added_cations_1e14_per_cm2": {"La": 1.81, "V": 5.44}, "method": "Learned potentials made this structure. NEP89 quenched the two films, and PET-MAD relaxed them, and then, with every mass set to 25 u, melted the middle of the stack at 5000 K, held it at 3200 K for 4.5 ps, cooled it to 1400 K in 9 ps and then to 100 K, and relaxed it. r²SCAN at 500 eV (PAW, Γ point, dipole correction) then relaxed it for up to 12 steps, towards 0.12 eV/Å. Atoms tagged 0 stayed where the potentials put them, and those tagged 2 moved as one body. The undoped stacks' and crystalline oxides' values were calculated beforehand in the DFT code, with the same PAW files. A threshold shift is the vacuum step of a blank, which is the same stack with a layer of HfO₂, less this stack's.", "check_against_measurements": "This method missed its check: for six elements, differences between mean shifts were 0.32 V off, where 0.25 was allowed and predicting no change gives 0.44. That supports a large change's direction, and not its size. The other quantities are unchecked. No measured shift was compared for V.", "limits": "There is no silicon channel, gate metal or fixed charge, and the layer was put at the interface by hand. The potentials have no explicit long-range electrostatics. PET-MAD's energies favour large dipoles more than r²SCAN's do, so it probably exaggerates differences between layers. The slab's free faces can set its gap. The melt's height is fixed by an assumed volume for each oxide, which the added thickness mostly repeats.", "note": "This is one small glass. Its step scatters from glass to glass by 0.6 to 1.2 V, depending on the layer, so only the mean of many is a prediction. A state's shares are as the DFT code divides it among the atoms, and another division would give other shares.", "zero_of_the_shifts": "The blank only adds HfO₂ to HfO₂, which should shift nothing, yet its vacuum step lies 0.26 ± 0.05 V from that of the stack with no layer, for an unknown cause. So the zero of these shifts is unsure by about that much, and those from the blank were mostly more negative than the measured ones.", "threshold_shift_of_all_cells_V": {"mean": -0.343, "standard_error": 0.073, "cells": 127, "mean_from_the_stack_with_no_layer": -0.077}, "r2SCAN": {"vacuum_step_hafnia_less_silica_eV": -1.79, "slab_gap_eV": 2.351, "highest_filled_state_shares": {"O": 0.94, "Si": 0.02, "Hf": 0.0, "V": 0.0, "La": 0.04}, "lowest_empty_state_shares": {"O": 0.29, "Si": 0.02, "Hf": 0.0, "V": 0.69, "La": 0.01}, "threshold_shift_V": 0.824, "largest_force_left_eV_per_angstrom": 0.118, "dopants": {"La": {"effective_coordination_number": 4.89, "oxygen_bond_angstrom": 2.389, "share_of_its_oxygens_on_Si": 0.56, "share_of_its_oxygens_on_Hf": 0.0}, "V": {"effective_coordination_number": 3.81, "oxygen_bond_angstrom": 1.703, "share_of_its_oxygens_on_Si": 0.38, "share_of_its_oxygens_on_Hf": 0.42}}, "Si_O_Si_bridges": 40, "oxygens_on_one_Si": 17, "O_O_bonds": 0}, "HSE06_on_that_structure": {"vacuum_step_hafnia_less_silica_eV": -1.917, "slab_gap_eV": 3.567}, "structure_from_the_learned_potentials": {"cell_angstrom": [10.5, 10.5, 30.0], "elements": "O Si Si Si O O O Si O O O O O O O Si O O Si Si O O Si O O Si O O Si O Si O Si O Si O O O Si O O O O O Si Si O O O Si O O O O Si O O Si O O O O O Si O Si O Si Si Si O O O O Hf O O O Hf Hf O Hf O Hf Hf O O Hf O O O O Hf O O O O Hf Hf O O O Hf O O Hf O O O O Hf O Hf Hf O O Hf Hf Hf O O O O O O O O O Hf O O Hf Hf Hf Hf O O O O Hf O O O O O O O V O La V O O O O O O V O V O O V O O V La O O O", "tags": "00010101100101010011101101110001011110000001000010010101011110101100010112121211111222221212111212222222112122211212121121221211112122121122211111111111111111111111111111", "positions_angstrom": [[7.743, 0.365, 5.642], [9.655, 6.299, 8.261], [7.18, 1.645, 6.517], [8.282, 6.227, 10.956], [1.966, 5.513, 5.844], [2.679, 3.869, 9.807], [10.245, 7.582, 7.476], [2.473, 9.692, 10.392], [3.334, 0.615, 10.579], [6.762, 8.245, 5.448], [7.498, 1.3, 8.095], [9.772, 0.4, 10.398], [8.402, 5.485, 7.61], [9.095, 9.076, 11.974], [0.429, 5.288, 8.182], [5.595, 9.882, 13.868], [3.124, 0.401, 6.869], [3.268, 7.054, 7.606], [10.188, 10.297, 11.971], [2.004, 3.377, 11.194], [4.258, 0.095, 13.19], [9.973, 4.476, 5.891], [2.152, 6.57, 13.589], [1.587, 3.234, 14.805], [5.882, 6.712, 7.435], [10.316, 5.011, 12.759], [1.766, 10.159, 15.83], [7.19, 10.016, 10.204], [1.796, 0.036, 7.738], [5.55, 1.588, 6.318], [4.544, 6.226, 8.193], [1.195, 9.693, 11.353], [3.195, 3.532, 8.285], [9.221, 6.712, 9.718], [5.916, 7.563, 15.968], [3.85, 3.519, 16.282], [1.067, 4.512, 11.844], [1.057, 1.199, 8.633], [6.973, 10.341, 8.644], [4.412, 6.795, 5.308], [4.245, 4.676, 7.811], [9.366, 8.758, 5.456], [4.045, 2.17, 8.394], [1.074, 2.088, 11.027], [7.913, 9.271, 6.037], [8.308, 4.665, 6.213], [7.144, 5.593, 5.409], [2.264, 9.379, 8.784], [7.536, 7.6, 16.432], [2.872, 6.86, 6.029], [5.365, 10.351, 8.286], [4.634, 6.313, 9.8], [7.734, 9.245, 7.685], [3.669, 8.714, 10.906], [6.051, 6.814, 5.823], [9.541, 2.864, 9.57], [7.751, 3.126, 6.187], [7.568, 9.032, 11.481], [10.436, 8.22, 15.533], [0.4, 10.117, 13.655], [5.626, 1.795, 11.487], [1.903, 3.441, 7.273], [9.46, 3.762, 13.248], [0.908, 4.65, 6.75], [9.358, 1.122, 12.654], [1.027, 9.129, 14.763], [0.64, 10.018, 6.767], [0.274, 8.526, 6.276], [4.538, 0.976, 7.436], [0.062, 1.669, 9.798], [1.712, 7.989, 5.638], [7.263, 7.491, 11.144], [4.353, 9.197, 19.911], [2.166, 5.814, 22.87], [8.588, 2.762, 20.858], [10.139, 2.318, 22.664], [6.958, 9.243, 19.098], [2.167, 9.314, 22.873], [2.141, 2.353, 20.085], [2.649, 5.628, 20.71], [8.185, 2.066, 18.937], [8.193, 5.946, 20.712], [1.832, 0.53, 21.034], [3.632, 9.313, 24.271], [6.297, 0.57, 23.169], [7.412, 2.321, 22.871], [4.884, 5.819, 22.687], [6.297, 7.568, 23.169], [6.467, 0.403, 21.024], [4.927, 0.567, 24.643], [0.197, 2.151, 19.601], [7.742, 4.07, 24.688], [8.197, 9.567, 20.854], [10.191, 1.374, 17.074], [7.374, 6.45, 18.777], [7.409, 9.32, 22.874], [7.907, 10.242, 16.751], [3.632, 2.312, 24.271], [8.889, 2.318, 24.252], [10.181, 7.568, 24.618], [7.741, 0.571, 24.686], [10.138, 5.817, 22.664], [3.631, 5.813, 24.269], [4.884, 9.318, 22.688], [9.501, 9.955, 18.921], [8.623, 8.321, 18.065], [2.484, 7.562, 24.687], [4.208, 1.782, 19.756], [2.484, 4.063, 24.687], [4.928, 7.564, 24.644], [1.052, 0.563, 23.152], [7.89, 2.282, 15.787], [10.454, 6.282, 16.129], [1.052, 4.063, 23.149], [7.037, 4.104, 21.102], [2.484, 0.563, 24.692], [4.508, 3.146, 18.128], [8.889, 5.817, 24.251], [7.251, 5.389, 16.938], [5.909, 5.972, 15.605], [10.182, 4.065, 24.62], [1.688, 7.424, 20.95], [10.18, 0.568, 24.619], [4.928, 4.067, 24.645], [3.11, 4.094, 19.271], [4.885, 2.32, 22.688], [2.344, 1.706, 18.009], [7.565, 4.814, 10.858], [2.474, 9.235, 20.526], [4.17, 6.392, 19.875], [2.167, 2.312, 22.873], [5.588, 7.556, 19.321], [1.052, 7.564, 23.149], [8.888, 9.318, 24.251], [5.476, 0.302, 19.329], [7.411, 5.818, 22.872], [8.977, 5.001, 16.076], [9.419, 4.489, 20.314], [7.742, 7.568, 24.686], [6.297, 4.069, 23.17], [10.137, 9.318, 22.664], [9.041, 7.788, 20.272], [9.027, 0.755, 21.117], [6.591, 7.482, 21.115], [5.138, 7.738, 17.373], [3.168, 5.537, 14.331], [6.094, 0.589, 14.83], [4.005, 7.058, 11.281], [4.039, 10.278, 17.485], [10.053, 1.934, 14.647], [2.58, 4.344, 15.502], [3.206, 2.831, 12.209], [1.646, 5.294, 16.594], [5.859, 1.5, 17.658], [2.452, 6.589, 12.006], [1.816, 9.524, 18.668], [5.022, 6.966, 12.475], [2.44, 0.07, 17.428], [6.086, 4.211, 17.997], [9.641, 1.201, 18.601], [9.386, 6.168, 12.167], [5.406, 8.586, 14.827], [6.959, 1.021, 16.295], [0.648, 5.908, 13.944], [2.15, 8.058, 14.205], [4.132, 1.343, 11.919], [8.06, 2.652, 11.257], [9.999, 6.958, 17.872], [1.519, 4.006, 21.123], [6.609, 9.566, 12.678]]}, "structure_after_r2SCAN": {"cell_angstrom": [10.5, 10.5, 30.0], "elements": "O Si Si Si O O O Si O O O O O O O Si O O Si Si O O Si O O Si O O Si O Si O Si O Si O O O Si O O O O O Si Si O O O Si O O O O Si O O Si O O O O O Si O Si O Si Si Si O O O O Hf O O O Hf Hf O Hf O Hf Hf O O Hf O O O O Hf O O O O Hf Hf O O O Hf O O Hf O O O O Hf O Hf Hf O O Hf Hf Hf O O O O O O O O O Hf O O Hf Hf Hf Hf O O O O Hf O O O O O O O V O La V O O O O O O V O V O O V O O V La O O O", "tags": "00010101100101010011101101110001011110000001000010010101011110101100010112121211111222221212111212222222112122211212121121221211112122121122211111111111111111111111111111", "positions_angstrom": [[7.743, 0.365, 5.642], [9.655, 6.299, 8.261], [7.18, 1.645, 6.517], [8.302, 6.291, 10.969], [1.966, 5.513, 5.844], [2.676, 3.9, 9.789], [10.245, 7.582, 7.476], [2.474, 9.733, 10.38], [3.316, 0.672, 10.559], [6.762, 8.245, 5.448], [7.498, 1.3, 8.095], [9.751, 0.485, 10.398], [8.402, 5.485, 7.61], [9.113, 9.14, 11.98], [0.429, 5.288, 8.182], [5.632, 10.067, 13.846], [3.124, 0.401, 6.869], [3.268, 7.054, 7.606], [10.187, 10.376, 11.953], [2.001, 3.434, 11.177], [4.27, 0.235, 13.18], [9.973, 4.476, 5.891], [2.199, 6.681, 13.541], [1.64, 3.337, 14.73], [5.882, 6.712, 7.435], [10.36, 5.101, 12.747], [1.824, 10.311, 15.755], [7.202, 10.034, 10.199], [1.796, 0.036, 7.738], [5.55, 1.588, 6.318], [4.544, 6.226, 8.193], [1.18, 9.746, 11.306], [3.195, 3.532, 8.285], [9.216, 6.746, 9.707], [5.923, 7.758, 15.94], [3.897, 3.65, 16.204], [1.093, 4.596, 11.813], [1.057, 1.199, 8.633], [6.973, 10.341, 8.644], [4.412, 6.795, 5.308], [4.245, 4.676, 7.811], [9.366, 8.758, 5.456], [4.045, 2.17, 8.394], [1.054, 2.154, 11.017], [7.913, 9.271, 6.037], [8.308, 4.665, 6.213], [7.144, 5.593, 5.409], [2.264, 9.379, 8.784], [7.533, 7.819, 16.435], [2.872, 6.86, 6.029], [5.365, 10.351, 8.286], [4.661, 6.349, 9.797], [7.734, 9.245, 7.685], [3.685, 8.778, 10.906], [6.051, 6.814, 5.823], [9.552, 2.915, 9.505], [7.751, 3.126, 6.187], [7.585, 9.09, 11.495], [10.507, 8.356, 15.462], [0.461, 10.242, 13.592], [5.637, 1.866, 11.42], [1.903, 3.441, 7.273], [9.519, 3.846, 13.236], [0.908, 4.65, 6.75], [9.317, 1.178, 12.653], [1.101, 9.259, 14.697], [0.64, 10.018, 6.767], [0.274, 8.526, 6.276], [4.538, 0.976, 7.436], [0.065, 1.723, 9.77], [1.712, 7.989, 5.638], [7.279, 7.544, 11.181], [4.369, 9.429, 19.854], [2.195, 6.041, 22.804], [8.612, 2.963, 20.791], [10.168, 2.546, 22.597], [6.964, 9.454, 19.026], [2.196, 9.542, 22.807], [2.173, 2.573, 20.006], [2.602, 5.866, 20.612], [8.216, 2.265, 18.878], [8.214, 6.139, 20.66], [1.879, 0.754, 20.971], [3.662, 9.54, 24.204], [6.326, 0.797, 23.102], [7.441, 2.548, 22.805], [4.913, 6.046, 22.62], [6.326, 7.795, 23.103], [6.494, 0.647, 20.955], [4.956, 0.794, 24.577], [0.22, 2.338, 19.557], [7.772, 4.297, 24.621], [8.206, 9.788, 20.786], [10.26, 1.543, 17.034], [7.397, 6.647, 18.739], [7.438, 9.547, 22.807], [7.955, 10.494, 16.713], [3.661, 2.54, 24.204], [8.918, 2.546, 24.185], [10.21, 7.796, 24.552], [7.77, 0.798, 24.62], [10.167, 6.045, 22.597], [3.66, 6.04, 24.202], [4.913, 9.546, 22.621], [9.516, 10.15, 18.89], [8.671, 8.483, 18.052], [2.513, 7.79, 24.62], [4.236, 1.999, 19.689], [2.514, 4.291, 24.62], [4.957, 7.792, 24.577], [1.082, 0.791, 23.085], [7.957, 2.514, 15.758], [10.511, 6.435, 16.099], [1.081, 4.29, 23.082], [7.063, 4.325, 21.04], [2.513, 0.79, 24.625], [4.533, 3.36, 18.066], [8.918, 6.044, 24.185], [7.268, 5.604, 16.881], [5.956, 6.182, 15.528], [10.212, 4.292, 24.553], [1.674, 7.667, 20.889], [10.209, 0.795, 24.553], [4.957, 4.294, 24.578], [3.121, 4.321, 19.186], [4.914, 2.547, 22.621], [2.368, 1.889, 17.946], [7.583, 4.88, 10.885], [2.494, 9.463, 20.456], [4.182, 6.628, 19.895], [2.196, 2.539, 22.806], [5.596, 7.773, 19.281], [1.081, 7.792, 23.082], [8.917, 9.545, 24.185], [5.507, 0.521, 19.254], [7.44, 6.046, 22.805], [9.0, 5.227, 16.031], [9.443, 4.695, 20.243], [7.771, 7.795, 24.619], [6.326, 4.296, 23.103], [10.166, 9.545, 22.597], [9.052, 7.996, 20.207], [9.055, 0.964, 21.073], [6.624, 7.716, 21.059], [5.126, 7.868, 17.341], [3.219, 5.664, 14.295], [6.184, 0.802, 14.745], [4.046, 7.125, 11.266], [4.088, 10.47, 17.438], [10.108, 2.015, 14.586], [2.61, 4.459, 15.442], [3.215, 2.904, 12.18], [1.67, 5.381, 16.554], [5.887, 1.722, 17.584], [2.478, 6.669, 11.954], [1.851, 9.725, 18.594], [5.044, 7.059, 12.478], [2.486, 0.26, 17.354], [6.097, 4.435, 17.943], [9.673, 1.386, 18.548], [9.422, 6.252, 12.16], [5.404, 8.811, 14.84], [7.006, 1.259, 16.235], [0.703, 6.009, 13.915], [2.213, 8.182, 14.132], [4.143, 1.426, 11.868], [8.063, 2.715, 11.199], [10.068, 7.151, 17.83], [1.541, 4.215, 21.059], [6.632, 9.666, 12.672]]}, "run_times": ["melt and quench of 2 cells with the learned potential PET-MAD, 64 runs (170 atoms): 3,049 to 9,246 s each on 4 vCPUs (AMD EPYC).", "r²SCAN relaxation, 128 runs (170 atoms): 120 to 1,245 s each on 16 vCPUs (AMD EPYC, Intel Xeon).", "HSE06 single point, 4 runs (170 atoms): 857 to 1,393 s each on 16 vCPUs (AMD EPYC, Intel Xeon)."]}